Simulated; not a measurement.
{"formula": "CaAgBi2", "space_group": "P4/nmm", "property": "electric field gradients and quadrupole couplings", "method": {"name": "r²SCAN+rVV10", "program": "dft", "known_error": "In our tests on 74 crystals, 83 quadrupole couplings of various elements lay typically 10% from the measured ones, and within 25% four times in five, though small ones can be far off."}, "notes": ["The gradients are for atoms at rest. Vzz is the tensor's principal value of largest size. A coupling is the size of eQVzz/h, for the isotope's tabulated quadrupole moment Q (Stone, IAEA, INDC(NDS)-0833, 2021, and for Bi arXiv:2503.19488). A site's number counts its element's sites in the structure's order. The gradients are calculated with harder PAW data than usual, which can change the gradients at elements other than Bi by about a tenth.", "Spin–orbit coupling is left out, which can move the gradients at and beside Bi. In our tests it moved some heavy elements' by next to nothing, and Bi's in Bi₂Se₃ by over half."], "caution": "Some of these results are doubtful; see the notes after them.", "structure": {"origin_choice": 2, "cell": {"a": 4.603, "c": 10.08}, "sites": [["Ca", "2c", 0.25, 0.25, 0.242], ["Ag", "2a", 0.75, 0.25, 0], ["Bi", "2b", 0.75, 0.25, 0.5], ["Bi", "2c", 0.25, 0.25, 0.8179]], "relaxed_in": "r²SCAN+rVV10", "starting_structure": "a calculated one from the Alexandria database"}, "values": {"sites": {"Ca": {"Vzz_1e21_V_per_m2": 0.16, "asymmetry": 0.0, "isotope": "43Ca", "quadrupole_coupling_size_MHz": 0.162, "highest_NQR_line_MHz": 0.035}, "Ag": {"Vzz_1e21_V_per_m2": 0.45, "asymmetry": 0.0}, "Bi1": {"Vzz_1e21_V_per_m2": -53.4, "asymmetry": 0.0, "Vzz_axis": "along c", "isotope": "209Bi", "quadrupole_coupling_size_MHz": 545, "highest_NQR_line_MHz": 90.8}, "Bi2": {"Vzz_1e21_V_per_m2": 44.2, "asymmetry": 0.0, "Vzz_axis": "along c", "isotope": "209Bi", "quadrupole_coupling_size_MHz": 451, "highest_NQR_line_MHz": 75.1}}}, "ground_state": {"method": "r²SCAN+rVV10", "program": "dft", "energy_above_hull_meV_per_atom": 43, "magnetic_order": "none"}, "notes_on_the_results": {"notes": ["By Löwdin's projections, Bi1's p orbital along the axis of Vzz holds 1.30 electrons, and the two across it 1.02 each on average; Bi2's p orbital along the axis of Vzz holds 1.15 electrons, and the two across it 1.33 each on average. These counts move charge from anions to cations, so they compare only between sites with like neighbours, and to about 0.03 electron. In our tests such counts followed large changes of a gradient, but not always those of about 10%.", "At Ca and Ag, a coarser mesh of k-points may change the gradient by up to a quarter, or by 0.04 × 10²¹ V/m² where it is small."]}, "run_times": {"this_property": ["r²SCAN+rVV10 single point with electric field gradients, 2 runs (8 atoms, 800 eV cutoff): 26 s (968 k-points) and 42 s (1,960 k-points) on 16 vCPUs (AMD EPYC).", "r²SCAN+rVV10 single point (8 atoms, 432 k-points): 30 s on 4 vCPUs (AMD EPYC).", "Together these used 20 vCPU-minutes."]}}